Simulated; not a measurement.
{"formula": "FeCo6Zn", "space_group": "P-6m2", "property": "Bader charges", "method": {"name": "r²SCAN, with Bader's analysis of the density", "program": "our DFT code", "known_error": "In our tests on over 100 crystals, our DFT code's and VASP's mean charges of an element differed by 0.01 e in the median, and by about 0.3 e at most, in perchlorates, where our DFT code's match a calculation with all the electrons."}, "notes": ["A Bader charge is not an oxidation state: in a salt it's usually smaller, and in an alloy it also counts how the atoms share the space.", "Our own script averages the atoms' charges, and gives any maximum of the density on a bond between two like atoms of a non-metal or metalloid to those atoms.", "Electrons between the atoms, as in an electride, count as an atom's unless the density has a maximum there.", "The remaining notes are on the crystal's structure and ground state.", "r²SCAN puts the magnetic metals Cr, Fe and Co too low in energy beside many of their compounds, so one that has been made can seem unstable, most of all where that element is among its competing phases.", "r²SCAN can give a metal moments that are too large, or that the real one lacks, and can choose the wrong order."], "structure": {"cell": {"a": 5.005, "c": 4.103}, "sites": [["Fe", "1a", 0, 0, 0], ["Co", "3j", 0.5025, 0.4975, 0], ["Co", "3k", 0.8319, 0.1681, 0.5], ["Zn", "1d", "1/3", "2/3", 0.5]], "relaxed_in": "r²SCAN", "starting_structure": "a calculated one from the Alexandria database"}, "values": {"mean_charges_e": {"Fe": 0.27, "Co": -0.05, "Zn": 0.06}, "mean_basin_volumes_Å3": {"Fe": 10.7, "Co": 11.2, "Zn": 11.1}}, "ground_state": {"method": "r²SCAN", "program": "our DFT code", "energy_above_hull_meV_per_atom": 138, "magnetic_order": "ferromagnetic"}, "run_times": {"this_property": ["Our DFT code, r²SCAN single point with Bader charges (8 atoms, 1,200 k-points, spin-polarised): 3.9 min on 4 vCPUs (Intel Xeon)."]}}